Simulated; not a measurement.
{"formula": "Ti2V4C3S3", "space_group": "C2/c", "property": "band gap", "method": {"name": "HSE06, without phonons or spin–orbit coupling", "program": "dft", "known_error": "In our tests on 44 magnetic insulators of 3d metals, HSE06 missed the measured gap, mostly an edge of absorption, by 0.7 eV on average, and was usually too wide."}, "notes": ["HSE06's band edges were sought on its k-mesh, at points where the ground state's bands lie at or near their edges, and where its own levels pointed to a narrower gap. So a place that symmetry doesn't fix is usually taken from those bands, and is only rough.", "HSE06 can open a false gap in a magnetic chalcogenide, pnictide or intermetallic compound of V, Cr, Fe, Co or Ni that is really a metal, or make a real gap far too wide: in one of our tests three times the measured one.", "Coordinates of k are in the reciprocal axes of the conventional cell."], "caution": "The crystal's structure or ground state is in some doubt; see the notes after the results.", "values": {"band_gap_eV": 0.41, "gap_type": "indirect", "valence_top_at": "near k = (1, 0.25, 0)", "conduction_bottom_at": "near k = (0, 0.25, 0)", "least_direct_gap_eV": 0.47, "least_direct_gap_at": "near k = (0.38, 0, −0.35)", "sizes_of_the_largest_moments_within_atomic_spheres_μB": {"V": 1.25}}, "structure": {"cell": {"a": 9.486, "b": 5.481, "c": 11.255, "beta": 106.27}, "sites": [["Ti", "8f", 0.0503, 0.0833, 0.8991], ["V", "8f", 0.1145, 0.4185, 0.0922], ["V", "8f", 0.2183, 0.4159, 0.4077], ["C", "4c", 0.25, 0.25, 0], ["C", "8f", 0.0831, 0.2503, 0.5], ["S", "4e", 0, 0.5737, 0.25], ["S", "8f", 0.1715, 0.0886, 0.2497]], "relaxed_in": "r²SCAN", "starting_structure": "a calculated one from the Open Quantum Materials Database"}, "ground_state": {"method": "r²SCAN", "program": "dft", "energy_above_hull_meV_per_atom": 68, "band_gap_eV": 0.0, "magnetic_order": "antiferromagnetic", "kind_of_order_is_decided_in_this_method": false}, "notes_on_the_results": {"notes": ["The remaining notes are on the crystal's structure and ground state.", "The magnetic order is undecided, since the lowest states are too close to rank with confidence. Only some starts reach its moments, and DFT often gives such a metal moments that the real one lacks, so this one's may not be real."]}, "run_times": {"this_property": ["HSE06 single point with band energies, 4 runs (24 atoms, 64 k-points, spin-polarised): from 2.9 min (bands at 9 k-points) to 12 min (bands at 12 k-points) on 16 vCPUs, summing to 28 min.", "HSE06 single point with band energies (24 atoms, 64 k-points, bands at 9 k-points, spin-polarised): 3.6 min on 32 vCPUs (AMD EPYC).", "PBEsol+U single point, 2 runs (24 atoms, 15 k-points, spin-polarised): 15 to 42 s each on 4 vCPUs (AMD EPYC).", "PBEsol+U search for the lowest filling of the orbitals (24 atoms, 15 k-points, spin-polarised, light settings): 8.2 min on 4 vCPUs (AMD EPYC).", "Together these used 9.9 vCPU-hours."]}}